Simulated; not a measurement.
{"formula": "RbLiHgS2", "space_group": "I-4m2", "property": "spin–orbit splittings at the band edges", "method": {"name": "r²SCAN with spin–orbit coupling", "program": "dft", "known_error": "In our tests on 11 semiconductors with no atom heavier than tellurium, r²SCAN's split-off energies were typically 5% under the measured ones (in Carrier and Wei, arXiv:cond-mat/0403409), while its gaps are usually too narrow, and its spin splittings have had only one test against measurement (Sakano et al., arXiv:1205.3005)."}, "notes": ["The bands, and so the gap, were made self-consistent with spin–orbit coupling, with no atom moved.", "The remaining notes are on the crystal's structure and ground state.", "The gap in r²SCAN+rVV10 is typically 20 to 30% too narrow, by our tests."], "structure": {"cell": {"a": 4.17, "c": 13.675}, "sites": [["Rb", "2a", 0, 0, 0], ["Li", "2c", 0, 0.5, 0.25], ["Hg", "2d", 0, 0.5, 0.75], ["S", "4e", 0, 0, 0.359]], "relaxed_in": "r²SCAN+rVV10", "starting_structure": "a calculated one, made by putting other elements into a structure from the Materials Project or the Crystallography Open Database and relaxing it with the learned potential PET-OMat"}, "values": {"r²SCAN_gap_without_the_coupling_eV": 1.54, "r²SCAN_gap_with_the_coupling_eV": 1.53, "valence_top_at": "Γ", "conduction_bottom_at": "Γ", "valence_spin_splitting_meV": 0, "valence_spin_splitting_coefficient_α_eV_Å": "under 0.05", "conduction_spin_splitting_meV": 0, "conduction_spin_splitting_coefficient_α_eV_Å": 0.1}, "ground_state": {"method": "r²SCAN+rVV10", "program": "dft", "energy_above_hull_meV_per_atom": 0, "magnetic_order": "none"}, "notes_on_the_results": {"notes": ["Without the coupling, the valence edge at Γ has three levels within 164 meV. With it, the second pair of levels there lies 157 meV lower than the first, and the third 171 meV lower. The closest fit to one threefold level has a split-off energy of 20 meV. That doesn't count as a value, since unrelated levels can fit so small an energy by chance.", "Without the coupling, the conduction edge isn't a threefold level that lies clear of the other bands, so it gets no split-off energy.", "Spins at the valence edge: the band's two branches lie within 1 meV of each other. Near Γ they have no splitting that is linear in k, or one with a coefficient under 0.05 eV Å. The fit gives about 0.034, which is too small to be resolved here.", "Spins at the conduction edge: the band's two branches lie within 1 meV of each other. Near Γ they part by 2αk, with a linear coefficient α of 0.10 eV Å across [0 0 1] and next to nothing along it. The spins turn the opposite way to k as k goes round the point, in Dresselhaus's pattern. Their component along any one axis makes up at most 50% of their squared length, with each direction of k weighted by its splitting squared. Rashba's pattern makes up 0% of the spins' squared length, with the same weights."]}, "run_times": {"this_property": ["r²SCAN single point, 2 runs (5 atoms): 8 s (72 k-points) and 17 s (400 k-points) on 4 vCPUs (Intel Xeon).", "r²SCAN single point with band energies, 2 runs (5 atoms, 72 k-points): 9 s (bands at 3 k-points) and 10 s (bands at 54 k-points) on 4 vCPUs (Intel Xeon).", "r²SCAN+SOC single point with band energies (5 atoms, 72 k-points, with a search for the band edges over many further k-points): 7 s on 16 vCPUs (AMD EPYC).", "Together these used 4.8 vCPU-minutes."]}}